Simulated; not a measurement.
{"formula": "KZn(BH4)Cl2", "space_group": "P2_1/m", "property": "Seebeck coefficient against doping and temperature", "of": {"carriers": "electrons"}, "method": {"name": "Boltzmann equation at a constant relaxation time, on HSE06's bands with spin–orbit coupling, as our own script fitted them to its levels and r²SCAN's", "program": "The DFT code and BoltzTraP2 26.3.1", "known_error": "In our only tests with gaps over 1 eV in r²SCAN, on three oxides and TiCoSb, whose gaps reach 2.2 eV, it fell short of all 14 measured coefficients, typically by a third. Our checks add no k-points between the lines that a note describes, so a value can occasionally be off by several times what they show, above all where many bands cross near an edge, as in a supercell."}, "notes": ["Each mass is that of one parabolic band with as many electrons and the same conductivity or Seebeck coefficient.", "The values without an axis are for grains of all orientations side by side. In so low a symmetry the axes are the conductivity's principal ones, which are found anew at each doping and temperature.", "While one sign of carrier conducts, the coefficient depends on how the relaxation time changes with energy, and not on its length. The second set of values has scattering in proportion to the density of states, which in doped crystals missed measurements by more, nearly always falling short, and sometimes had the wrong sign.", "The highest power factor is sought among the dopings of 10¹⁷ to 10²¹ per cm³ that give the coefficient the carriers' own sign, and leave the Fermi level within 0.5 eV of the gap.", "Doping only moves the Fermi level in the static crystal's bands, which is crude at 10²¹ per cm³. Phonon drag and polarons are left out, and whether the crystal can be so doped or so heated isn't calculated.", "The remaining notes are on the crystal's structure and ground state.", "The gap in r²SCAN is typically 20 to 30% too narrow, by our tests."], "values": {"net_doping_per_cm3": [1e+18, 1e+19, 1e+20, 1e+21], "seebeck_coefficient_microvolt_per_K": {"300 K": [-424, -232, -79, -22], "600 K": [-514, -318, -140, -44], "900 K": [-569, -372, -186, -65]}, "seebeck_coefficient_with_scattering_by_density_of_states_microvolt_per_K": {"300 K": [-380, -190, -49, 16], "600 K": [-464, -269, -95, 13], "900 K": [-513, -316, -131, 5]}, "seebeck_coefficient_by_axis_microvolt_per_K": {"best conducting": {"300 K": [-425, -232, -79, null], "600 K": [-515, -319, -141, null], "900 K": [-571, -374, -188, null]}, "second": {"300 K": [-425, -232, -79, -24], "600 K": [-515, -319, -141, null], "900 K": [-571, -374, -188, null]}, "third": {"300 K": [-424, -231, -78, -12], "600 K": [-512, -316, -137, -31], "900 K": [-565, -368, -180, null]}}, "conductivity_over_relaxation_time_1e18_per_ohm_m_s": {"300 K": [0.047, 0.47, 4.4, 29], "600 K": [0.045, 0.45, 4.3, null], "900 K": [0.042, 0.42, 4.0, null]}, "conductivity_over_relaxation_time_by_axis_1e18_per_ohm_m_s": {"best conducting": {"300 K": [0.052, 0.51, 4.9, null], "600 K": [0.049, 0.49, 4.7, null], "900 K": [0.046, 0.46, 4.4, null]}, "second": {"300 K": [0.052, 0.51, 4.9, 34], "600 K": [0.049, 0.49, 4.7, null], "900 K": [0.046, 0.46, 4.4, null]}, "third": {"300 K": [0.039, 0.39, 3.6, 20], "600 K": [0.037, 0.36, 3.4, 19], "900 K": [0.034, 0.34, 3.2, null]}}, "fermi_level_above_the_conduction_band_bottom_eV": {"300 K": [-0.06, 0.0, 0.12, 0.49], "600 K": [-0.18, -0.06, 0.11, 0.48], "900 K": [-0.32, -0.14, 0.07, 0.46]}, "conductivity_mass_in_electron_masses": {"300 K": [0.59, 0.6, 0.63, 0.97], "600 K": [0.63, 0.63, 0.66, null], "900 K": [0.67, 0.67, 0.7, null]}, "seebeck_mass_in_electron_masses": {"300 K": [0.58, 0.58, 0.59, null], "600 K": [0.59, 0.59, 0.6, 0.73], "900 K": [0.6, 0.6, 0.61, 0.74]}, "highest_power_factor_over_relaxation_time_1e10_W_per_m_K2_s": {"300 K": 3.1, "600 K": null, "900 K": null}, "doping_at_that_power_factor_per_cm3": {"300 K": 4e+19, "600 K": null, "900 K": null}, "seebeck_coefficient_at_that_power_factor_microvolt_per_K": {"300 K": -135, "600 K": null, "900 K": null}, "gap_of_these_bands_eV": 6.47}, "structure": {"cell": {"a": 6.414, "b": 6.007, "c": 8.331, "beta": 103.99}, "sites": [["K", "2e", 0.0031, 0.25, 0.2756], ["Zn", "2e", 0.4917, 0.25, 0.6681], ["B", "2e", 0.7196, 0.25, 0.9087], ["H", "2e", 0.6386, 0.25, 0.0247], ["H", "2e", 0.9125, 0.25, 0.9356], ["H", "4f", 0.3414, 0.5761, 0.1722], ["Cl", "2e", 0.1441, 0.25, 0.6645], ["Cl", "2e", 0.5571, 0.25, 0.4162]], "relaxed_in": "r²SCAN", "starting_structure": "a calculated one from the Materials Project"}, "ground_state": {"method": "r²SCAN", "program": "dft", "energy_above_hull_meV_per_atom": 25, "magnetic_order": "none"}, "notes_on_the_results": {"notes": ["The bands are r²SCAN's, corrected by a fit to HSE06's own levels at 54 k-points. Near the edges the fit misses a point that is left out of it by about 2 meV, on average.", "The bands have a gap of 6.47 eV, against a gap of 5.69 eV in r²SCAN with spin–orbit coupling.", "Within 0.3 eV of their bottom, the conduction bands have minima at Γ (one valley).", "The sums count the calculated bands' states within 1.2 eV of the band edges, with BoltzTraP2's limit on the Fermi function's argument (fd._FD_XMAX) set to 60. For the second set, our script finds the mean squared velocity at each energy in bins of 0.005 meV, on up to eight randomly shifted k-meshes.", "BoltzTraP2 interpolated the bands from 1,873 k-points that symmetry leaves distinct, and misses further points near the edges by about 1 meV. The crystal's lattice planes lie up to 8.1 Å apart, so each k-point near a band edge was put on a line of 16 across the zone, at right angles to those planes. As a check, the sums were repeated with lines of half as many, and with a Fourier series that is smoother from one line to the next, each time with other random shifts. That changes the given tables of Seebeck coefficients and conductivities by 5% or less, with a coefficient's size taken as at least 86 μV/K and at most 500. Any that it changes by over 5%, or doesn't give, is null, as is an axis's coefficient wherever its conductivity is. So is any mass or power factor that rests on one, or itself changes by over 10%, or whose best doping isn't settled."]}, "run_times": {"this_property": ["r²SCAN+SOC single point with band energies, 5 runs (18 atoms, 36 k-points): from 11 s (bands at 6 k-points) to 82 s (bands at 146 k-points) on 16 vCPUs, summing to 2.8 min.", "Gaussian-process model of a hybrid's correction to the bands, 3 runs: 2 to 3 s each on 4 vCPUs (AMD EPYC), summing to 7 s.", "HSE06+SOC single point with band energies, 2 runs (18 atoms, 12 k-points, light settings): 68 s (bands at 20 k-points) and 2.5 min (bands at 28 k-points) on 16 vCPUs.", "r²SCAN+SOC single point with band energies, 11 runs (18 atoms, 36 k-points): from 33 s to 2.1 min (both of those: bands at 153 k-points) on 16 vCPUs (Intel Xeon), summing to 16 min.", "BoltzTraP2, band interpolation and Boltzmann transport, 3 runs (18 atoms, 13 bands): from 21 s to 29 s (both of those: 1,873 irreducible k-points) on 4 vCPUs (AMD EPYC), summing to 73 s.", "BoltzTraP2, band interpolation and search for valleys (18 atoms, 13 bands, 190 irreducible k-points): 4 s on 4 vCPUs (AMD EPYC).", "Together these used 6.0 vCPU-hours."]}}